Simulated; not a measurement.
{"formula": "Hf2ZrRu5B2", "space_group": "P4/mbm", "property": "plasma frequency and Fermi velocity", "method": {"name": "r²SCAN", "program": "The DFT code and BoltzTraP2 26.3.1", "known_error": "In our tests on 28 metals, its plasma frequencies missed the measured ones by 13% in the median and were mostly too high, most of all in the magnets Fe and FeSn, at 1.7 and 2.6 times the measured."}, "notes": ["BoltzTraP2 interpolated the bands from 524 irreducible k-points. The sums over the Fermi surface are at 300 K, without spin–orbit coupling. The plasma frequency is Drude's, unscreened. All electrons are taken to have one mean free path λ, which isn't calculated. Correlations that make electrons heavier are left out."], "values": {"plasma_frequency_eV": 3.41, "rms_fermi_velocity_1e5_m_per_s": 3.28, "resistivity_times_mean_free_path_1e-16_ohm_m2": 15.2, "lowest_plasma_frequency_eV": 3.06, "highest_plasma_frequency_eV": 4.03, "resistivity_times_mean_free_path_along_best_axis_1e-16_ohm_m2": 11.1, "resistivity_times_mean_free_path_along_worst_axis_1e-16_ohm_m2": 18.7}, "structure": {"cell": {"a": 9.465, "c": 3.116}, "sites": [["Hf", "4g", 0.1752, 0.6752, 0], ["Zr", "2a", 0, 0, 0], ["Ru", "2c", 0, 0.5, 0.5], ["Ru", "8j", 0.0726, 0.2209, 0.5], ["B", "4g", 0.3784, 0.8784, 0]], "relaxed_in": "r²SCAN", "starting_structure": "a calculated one from the Alexandria database"}, "ground_state": {"method": "r²SCAN", "program": "dft", "energy_above_hull_meV_per_atom": 24, "magnetic_order": "none"}, "notes_on_the_results": {"notes": ["The plasma frequency is 3.06 eV in the ab plane and 4.03 along c, with a root mean square of 3.41. On their own k-mesh, these sums have 0.58 states per eV and atom at the Fermi level.", "The resistivity times λ is 18.7 × 10⁻¹⁶ Ω m² in the ab plane and 11.1 along c, with a harmonic mean of 15.2."]}, "run_times": {"this_property": ["r²SCAN single point with band energies, 7 runs (20 atoms, 162 k-points): from 16 s (bands at 42 k-points) to 78 s (bands at 320 k-points) on 16 vCPUs, summing to 5.5 min.", "BoltzTraP2, band interpolation and Boltzmann transport, 4 runs (20 atoms, 10 bands): from 3 s (90 irreducible k-points) to 5 s (524 irreducible k-points) on 4 vCPUs (AMD EPYC), summing to 16 s.", "Together these used 89 vCPU-minutes."]}}